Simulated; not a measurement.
{"material": "amorphous SiO₂/largely crystalline HfO₂ with an oxide layer of 75% Ge and 25% Po", "family": "dipole layers between amorphous silica and largely crystalline hafnia", "design": {"dopant": "Po", "codopant": "Ge", "share": 75}, "added_cations_1e14_per_cm2": {"Ge": 5.44, "Po": 1.81}, "method": "Learned potentials made this structure. NEP89 quenched the two films, and PET-MAD relaxed them, and then, with every mass set to 25 u, melted the middle of the stack at 5000 K, held it at 3200 K for 4.5 ps, cooled it to 1400 K in 9 ps and then to 100 K, and relaxed it. r²SCAN at 500 eV (PAW, Γ point, dipole correction) then relaxed it for up to 12 steps, towards 0.12 eV/Å. Atoms tagged 0 stayed where the potentials put them, and those tagged 2 moved as one body. The undoped stacks' and crystalline oxides' values were calculated beforehand in the DFT code, with the same PAW files. A threshold shift is the vacuum step of a blank, which is the same stack with a layer of HfO₂, less this stack's.", "check_against_measurements": "This method missed its check: for six elements, differences between mean shifts were 0.32 V off, where 0.25 was allowed and predicting no change gives 0.44. That supports a large change's direction, and not its size. The other quantities are unchecked. No measured shift was compared for Ge. No measured shift was compared for Po.", "limits": "There is no silicon channel, gate metal or fixed charge, and the layer was put at the interface by hand. The potentials have no explicit long-range electrostatics. PET-MAD's energies favour large dipoles more than r²SCAN's do, so it probably exaggerates differences between layers. The slab's free faces can set its gap. The melt's height is fixed by an assumed volume for each oxide, which the added thickness mostly repeats.", "note": "This is one small glass. Its step scatters from glass to glass by 0.6 to 1.2 V, depending on the layer, so only the mean of many is a prediction. A state's shares are as the DFT code divides it among the atoms, and another division would give other shares.", "zero_of_the_shifts": "The blank only adds HfO₂ to HfO₂, which should shift nothing, yet its vacuum step lies 0.26 ± 0.05 V from that of the stack with no layer, for an unknown cause. So the zero of these shifts is unsure by about that much, and those from the blank were mostly more negative than the measured ones.", "threshold_shift_of_all_cells_V": {"mean": -0.609, "standard_error": 0.074, "cells": 126, "mean_from_the_stack_with_no_layer": -0.348}, "r2SCAN": {"vacuum_step_hafnia_less_silica_eV": -1.066, "slab_gap_eV": 3.972, "highest_filled_state_shares": {"Si": 0.0, "O": 0.95, "Hf": 0.05, "Ge": 0.0, "Po": 0.0}, "lowest_empty_state_shares": {"Si": 0.02, "O": 0.53, "Hf": 0.15, "Ge": 0.18, "Po": 0.12}, "threshold_shift_V": -0.442, "largest_force_left_eV_per_angstrom": 0.093, "dopants": {"Ge": {"effective_coordination_number": 4.09, "oxygen_bond_angstrom": 1.771, "share_of_its_oxygens_on_Si": 0.22, "share_of_its_oxygens_on_Hf": 0.74}, "Po": {"effective_coordination_number": 3.67, "oxygen_bond_angstrom": 2.075, "share_of_its_oxygens_on_Si": 0.57, "share_of_its_oxygens_on_Hf": 0.43}}, "Si_O_Si_bridges": 41, "oxygens_on_one_Si": 14, "O_O_bonds": 0}, "structure_from_the_learned_potentials": {"cell_angstrom": [10.5, 10.5, 30.0], "elements": "Si O O O O O O Si O Si O O Si O Si Si O O O O O O O Si O Si Si Si O Si O O Si O Si O O O Si Si O O O O O O Si Si O O O O O O Si Si O O O O O Si Si O O O O Si O Si O Si O Hf Hf O Hf Hf Hf O O Hf Hf O O Hf Hf O Hf O O O O O O O Hf O Hf Hf O O O Hf O O O O O O Hf O O Hf O O O Hf O O O Hf O O O Hf O Hf O O O O O O O Hf Hf O Hf Hf O O O O Ge O O O O Ge Ge Ge Ge O Po O O O O O O O O O O O Ge Po", "tags": "000101010101000101100110101010011100000101101001111000110010110010111110122221212221221211212122211112212211221111111222222112211121212112212111111111111111111111111111", "positions_angstrom": [[4.192, 7.309, 6.614], [10.113, 2.678, 7.29], [5.676, 0.878, 5.492], [10.233, 3.962, 16.57], [7.445, 2.252, 6.998], [4.057, 5.453, 12.559], [2.158, 2.069, 6.769], [5.18, 8.814, 12.247], [2.629, 6.923, 6.387], [9.564, 3.647, 12.904], [1.363, 6.406, 8.715], [2.313, 6.432, 10.994], [7.486, 5.762, 8.949], [6.693, 7.176, 8.836], [5.198, 10.013, 6.312], [8.48, 1.485, 10.824], [8.448, 8.192, 6.748], [7.718, 5.354, 10.478], [8.557, 7.732, 11.324], [10.499, 6.681, 6.347], [5.989, 3.708, 5.625], [3.399, 3.769, 10.621], [0.232, 8.389, 10.172], [3.377, 1.341, 7.565], [6.594, 1.621, 14.128], [1.363, 6.176, 7.087], [7.118, 3.084, 14.645], [5.959, 2.256, 6.375], [5.928, 10.209, 12.47], [1.162, 3.162, 7.451], [6.44, 9.789, 7.333], [8.956, 5.176, 12.713], [0.955, 6.864, 10.184], [9.125, 10.454, 11.242], [8.837, 1.728, 7.595], [5.156, 6.067, 6.255], [8.263, 9.516, 9.151], [6.666, 4.734, 7.995], [5.213, 7.354, 9.452], [0.14, 5.502, 16.94], [4.788, 8.552, 5.708], [4.442, 1.896, 12.54], [4.736, 5.918, 10.05], [4.737, 2.256, 7.475], [6.964, 1.698, 11.391], [1.644, 3.34, 9.006], [6.424, 5.077, 6.401], [5.936, 1.301, 12.635], [8.915, 1.855, 17.21], [0.282, 1.573, 15.282], [0.633, 3.571, 13.221], [8.926, 6.031, 8.265], [8.643, 1.626, 9.203], [3.774, 10.405, 6.981], [10.335, 2.342, 16.622], [8.863, 6.091, 11.382], [4.245, 7.67, 8.212], [7.83, 5.786, 5.9], [5.221, 8.413, 10.668], [1.404, 4.589, 6.764], [1.751, 5.445, 16.91], [9.184, 8.996, 10.434], [8.938, 6.659, 6.755], [8.978, 0.225, 6.983], [9.316, 2.632, 11.624], [2.813, 1.052, 9.062], [10.321, 5.881, 10.742], [2.525, 2.47, 10.021], [1.824, 1.854, 11.319], [3.565, 5.354, 11.014], [6.147, 7.825, 13.164], [8.029, 9.513, 7.541], [6.254, 7.086, 18.781], [9.56, 1.462, 24.081], [4.313, 9.295, 22.98], [0.814, 7.856, 24.504], [6.062, 1.46, 24.081], [9.516, 8.424, 16.353], [9.56, 6.711, 24.08], [4.3, 9.437, 20.752], [2.562, 8.178, 22.687], [7.81, 9.298, 22.983], [2.562, 6.708, 24.077], [4.444, 4.302, 20.877], [0.808, 5.415, 24.446], [0.812, 4.044, 22.978], [9.491, 5.385, 20.281], [7.806, 5.418, 24.453], [2.427, 5.796, 20.417], [8.925, 8.496, 18.463], [7.813, 2.61, 24.507], [9.721, 3.467, 19.203], [6.062, 2.93, 22.692], [2.414, 7.434, 19.081], [7.813, 7.859, 24.508], [4.311, 7.856, 24.506], [7.81, 4.048, 22.981], [0.605, 6.732, 20.75], [4.339, 8.11, 18.932], [5.957, 0.33, 20.347], [7.591, 9.559, 20.796], [2.562, 2.928, 22.686], [4.31, 2.607, 24.506], [6.46, 5.846, 17.064], [7.807, 0.169, 24.456], [9.55, 0.209, 22.496], [6.493, 2.0, 19.243], [7.265, 7.661, 16.182], [0.814, 2.606, 24.505], [2.557, 0.204, 22.495], [2.548, 0.186, 20.445], [7.954, 6.873, 20.502], [3.686, 4.592, 15.212], [4.444, 3.061, 19.218], [8.064, 5.207, 18.049], [5.755, 4.49, 18.599], [1.702, 0.266, 13.345], [0.812, 9.294, 22.979], [9.56, 8.183, 22.692], [6.057, 0.208, 22.496], [0.808, 0.166, 24.448], [4.312, 4.045, 22.978], [2.558, 5.454, 22.494], [7.727, 4.303, 20.774], [2.769, 0.358, 15.693], [6.062, 6.708, 24.08], [6.056, 5.457, 22.494], [6.143, 5.602, 20.394], [1.357, 1.686, 20.254], [8.636, 9.895, 15.313], [4.312, 0.165, 24.451], [2.505, 4.08, 19.134], [6.063, 8.181, 22.692], [4.232, 1.489, 20.445], [9.549, 5.458, 22.495], [2.776, 9.18, 14.531], [7.833, 3.187, 18.209], [9.561, 2.932, 22.692], [2.562, 1.459, 24.078], [0.497, 8.147, 19.216], [4.311, 5.414, 24.45], [4.361, 6.755, 20.417], [5.683, 6.183, 15.078], [0.804, 4.297, 20.864], [3.127, 6.054, 16.112], [2.98, 10.153, 18.482], [3.672, 8.861, 12.791], [0.489, 9.005, 14.697], [8.68, 3.111, 14.185], [0.971, 3.12, 19.433], [4.878, 5.025, 13.992], [2.693, 0.94, 17.274], [7.507, 8.344, 19.475], [4.73, 9.009, 15.383], [2.369, 2.187, 13.247], [3.854, 2.172, 17.572], [0.977, 9.432, 20.685], [4.359, 6.609, 17.298], [10.434, 6.046, 18.501], [6.048, 9.462, 18.844], [6.246, 4.048, 13.646], [0.639, 8.842, 17.376], [1.129, 1.996, 17.659], [6.932, 3.632, 16.205], [9.891, 6.516, 15.955], [2.616, 7.283, 15.042], [6.025, 7.987, 14.921], [10.001, 0.129, 13.987]]}, "structure_after_r2SCAN": {"cell_angstrom": [10.5, 10.5, 30.0], "elements": "Si O O O O O O Si O Si O O Si O Si Si O O O O O O O Si O Si Si Si O Si O O Si O Si O O O Si Si O O O O O O Si Si O O O O O O Si Si O O O O O Si Si O O O O Si O Si O Si O Hf Hf O Hf Hf Hf O O Hf Hf O O Hf Hf O Hf O O O O O O O Hf O Hf Hf O O O Hf O O O O O O Hf O O Hf O O O Hf O O O Hf O O O Hf O Hf O O O O O O O Hf Hf O Hf Hf O O O O Ge O O O O Ge Ge Ge Ge O Po O O O O O O O O O O O Ge Po", "tags": "000101010101000101100110101010011100000101101001111000110010110010111110122221212221221211212122211112212211221111111222222112211121212112212111111111111111111111111111", "positions_angstrom": [[4.192, 7.309, 6.614], [10.113, 2.678, 7.29], [5.676, 0.878, 5.492], [10.064, 3.392, 16.528], [7.445, 2.252, 6.998], [4.112, 5.427, 12.469], [2.158, 2.069, 6.769], [5.171, 8.639, 12.298], [2.629, 6.923, 6.387], [9.567, 3.53, 12.916], [1.363, 6.406, 8.715], [2.298, 6.373, 10.992], [7.486, 5.762, 8.949], [6.693, 7.176, 8.836], [5.198, 10.013, 6.312], [8.45, 1.419, 10.81], [8.448, 8.192, 6.748], [7.714, 5.336, 10.478], [8.579, 7.687, 11.342], [10.499, 6.681, 6.347], [5.989, 3.708, 5.625], [3.404, 3.703, 10.622], [0.227, 8.355, 10.169], [3.377, 1.341, 7.565], [6.602, 1.405, 14.071], [1.363, 6.176, 7.087], [7.086, 2.883, 14.527], [5.959, 2.256, 6.375], [5.88, 10.044, 12.511], [1.162, 3.162, 7.451], [6.44, 9.789, 7.333], [9.02, 5.088, 12.702], [0.95, 6.832, 10.183], [9.127, 10.407, 11.22], [8.837, 1.728, 7.595], [5.156, 6.067, 6.255], [8.263, 9.516, 9.151], [6.666, 4.734, 7.995], [5.213, 7.354, 9.452], [0.036, 4.915, 16.811], [4.788, 8.552, 5.708], [4.382, 1.74, 12.564], [4.701, 5.889, 9.969], [4.737, 2.256, 7.475], [6.916, 1.529, 11.357], [1.644, 3.34, 9.006], [6.424, 5.077, 6.401], [5.881, 1.136, 12.601], [8.639, 1.348, 17.143], [0.002, 1.072, 15.19], [0.619, 3.331, 13.285], [8.926, 6.031, 8.265], [8.643, 1.626, 9.203], [3.774, 10.405, 6.981], [10.076, 1.78, 16.566], [8.878, 6.029, 11.39], [4.245, 7.67, 8.212], [7.83, 5.786, 5.9], [5.236, 8.348, 10.699], [1.404, 4.589, 6.764], [1.636, 4.797, 16.65], [9.18, 8.951, 10.419], [8.938, 6.659, 6.755], [8.978, 0.225, 6.983], [9.262, 2.569, 11.613], [2.813, 1.052, 9.062], [10.316, 5.837, 10.71], [2.501, 2.438, 10.024], [1.766, 1.778, 11.284], [3.559, 5.305, 10.951], [6.128, 7.643, 13.214], [8.029, 9.513, 7.541], [6.065, 6.456, 18.734], [9.387, 0.763, 23.96], [4.14, 8.596, 22.858], [0.641, 7.157, 24.383], [5.888, 0.761, 23.96], [9.322, 7.839, 16.276], [9.387, 6.012, 23.958], [4.119, 8.764, 20.621], [2.389, 7.48, 22.566], [7.637, 8.599, 22.862], [2.389, 6.009, 23.956], [4.291, 3.619, 20.757], [0.635, 4.717, 24.325], [0.638, 3.346, 22.857], [9.32, 4.782, 20.152], [7.633, 4.719, 24.332], [2.232, 5.15, 20.299], [8.769, 7.795, 18.387], [7.64, 1.911, 24.386], [9.558, 2.845, 19.138], [5.889, 2.232, 22.57], [2.25, 6.787, 18.933], [7.64, 7.161, 24.386], [4.138, 7.158, 24.384], [7.637, 3.349, 22.86], [0.424, 6.108, 20.64], [4.168, 7.462, 18.845], [5.775, -0.335, 20.236], [7.417, 8.894, 20.688], [2.389, 2.229, 22.565], [4.136, 1.908, 24.384], [6.335, 5.274, 16.975], [7.634, -0.53, 24.334], [9.376, -0.49, 22.375], [6.294, 1.366, 19.184], [7.125, 7.164, 16.193], [0.641, 1.908, 24.384], [2.384, -0.495, 22.374], [2.366, -0.452, 20.347], [7.767, 6.217, 20.447], [3.611, 4.097, 14.931], [4.304, 2.397, 19.116], [7.925, 4.675, 18.09], [5.627, 3.836, 18.482], [1.539, -0.061, 13.205], [0.639, 8.596, 22.858], [9.387, 7.484, 22.57], [5.884, -0.491, 22.374], [0.635, -0.533, 24.327], [4.138, 3.347, 22.857], [2.385, 4.755, 22.373], [7.551, 3.603, 20.6], [2.478, -0.158, 15.608], [5.889, 6.01, 23.959], [5.882, 4.758, 22.372], [5.966, 4.947, 20.293], [1.177, 1.041, 20.141], [8.52, 9.311, 15.193], [4.139, -0.533, 24.33], [2.337, 3.442, 19.018], [5.89, 7.482, 22.571], [4.046, 0.819, 20.323], [9.376, 4.759, 22.373], [2.618, 8.7, 14.462], [7.655, 2.658, 18.292], [9.388, 2.234, 22.57], [2.389, 0.76, 23.957], [0.367, 7.529, 19.09], [4.138, 4.716, 24.329], [4.166, 6.075, 20.301], [5.549, 5.796, 14.991], [0.64, 3.659, 20.752], [3.018, 5.489, 15.933], [2.742, 9.523, 18.376], [3.647, 8.623, 12.787], [0.416, 8.471, 14.522], [8.647, 3.004, 14.159], [0.81, 2.487, 19.326], [4.837, 4.685, 13.812], [2.438, 0.338, 17.218], [7.336, 7.682, 19.385], [4.548, 8.543, 15.463], [2.236, 1.847, 13.23], [3.634, 1.538, 17.486], [0.814, 8.771, 20.582], [4.22, 5.944, 17.19], [10.382, 5.409, 18.383], [5.878, 8.831, 18.722], [6.262, 3.806, 13.442], [0.437, 8.322, 17.27], [0.878, 1.382, 17.587], [6.784, 3.362, 16.071], [9.752, 5.943, 15.864], [2.545, 6.779, 14.918], [5.884, 7.594, 14.961], [9.888, -0.413, 13.906]]}, "run_times": ["melt and quench of 2 cells with the learned potential PET-MAD, 64 runs (168 atoms): 3,401 to 5,595 s each on 4 vCPUs (AMD EPYC, Intel Xeon).", "r²SCAN relaxation, 128 runs (168 atoms): 415 to 2,333 s each on 16 vCPUs (AMD EPYC, Intel Xeon).", "HSE06 single point, 4 runs (168 atoms): 967 to 1,011 s each on 16 vCPUs (AMD EPYC)."]}